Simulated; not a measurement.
{"formula": "LiGaSe2", "space_group": "Pna2_1", "property": "large polarons", "method": {"name": "r²SCAN, by Fröhlich's model and Feynman's solution of it, from the band masses, the Born charges and the vibrations at Γ", "program": "dft", "known_error": "In our tests on six simple semiconductors and halides, the electrons' coupling lay within 20% of the value that follows from measurements in five (listed by Devreese, arXiv:cond-mat/0004497) and was half of it in CuCl (whose measured phonon we took from memory), and holes, edges of d or f bands and compounds of Pb, Bi or Po weren't tested."}, "notes": ["Spin–orbit coupling is left out. Where an edge is made of the levels of Se, other than s levels, it can change that carrier's mass severalfold, and the other values change with the mass.", "Masses are in electron masses, at the polar phonons' energy from each band edge, and α is the Fröhlich coupling. The model leaves out short-range forces, which can trap a carrier whatever its α.", "The remaining notes are on the crystal's structure and ground state.", "The gap in r²SCAN is typically 20 to 30% too narrow, by our tests."], "structure": {"cell": {"a": 6.878, "b": 8.278, "c": 6.591}, "sites": [["Li", "4a", 0.0875, 0.1218, 0], ["Ga", "4a", 0.0729, 0.626, 0.0032], ["Se", "4a", 0.0662, 0.6184, 0.3704], ["Se", "4a", 0.0937, 0.1346, 0.3871]], "relaxed_in": "r²SCAN", "starting_structure": "a measured one from the Crystallography Open Database"}, "values": {"electron_frohlich_coupling": 0.682, "electron_polaron_binding_meV": 25, "electron_polaron_mass_m_e": 0.34, "hole_frohlich_coupling": 1.17, "hole_polaron_binding_meV": 44, "hole_polaron_mass_m_e": 1.0, "mean_longitudinal_polar_phonon_meV": 36}, "ground_state": {"method": "r²SCAN", "program": "dft", "energy_above_hull_meV_per_atom": 0, "magnetic_order": "none"}, "notes_on_the_results": {"notes": ["ε∞ is 5.28 and ε₀ is 7.95, and 1/ε∞ − 1/ε₀, as a mean over directions, is 0.0637. The longitudinal polar modes that screen most lie between 30 and 45 meV.", "Electrons, at Γ: the conductivity mass is 0.30, and α uses ⟨√m⟩² = 0.30. Summed over the polar modes, α is 0.68, and with a mean phonon of 36 meV the length √(ħ/2mω) is 18.8 Å. The polaron is bound by 25.0 meV, and its mass is 0.34.", "Holes, at Γ: the conductivity mass is 0.78, and α uses ⟨√m⟩² = 0.88. Summed over the polar modes, α is 1.17, and with a mean phonon of 37 meV the length √(ħ/2mω) is 10.8 Å. The polaron is bound by 43.7 meV, and its mass is 1.0. With the band's anisotropy, the coupling adds to the polaron's mass, to first order, as α = 1.59 would in a round band. By direction and band, the masses run from about 0.24 to 2.2 or more, so one mass stands for them only roughly.", "Each band within 0.12 eV of an edge is calculated out to 0.4 Å⁻¹ from it, and interpolated smoothly between the calculated directions. The conductivity mass is from the carriers' mean squared speed in those bands, by Boltzmann's weights. Their kT is set to two fifths of the phonons' energy, so that a parabolic band's current would be carried at that energy.", "For the coupling and the range of masses, a band is taken as a parabola in each direction, which understates α and the polaron's mass where it flattens further out. Where it doesn't reach the phonons' energy, the parabola is fitted where it comes nearest to that, and is rough. In the coupling, a split-off band counts by its Boltzmann factor at 300 K, or is left out if it's over 0.04 eV away and flat in some direction. A polaron's mass is the conductivity mass times the factor that Feynman's whole solution gives for the ellipsoid that best fits its band."]}, "run_times": {"this_property": ["r²SCAN DFPT Γ-point phonons, permittivity and Born charges with their ground state (16 atoms, 48 k-points, further k-points of its own for the field's response): 74 s on 16 vCPUs (AMD EPYC).", "r²SCAN single point with band energies (16 atoms, 36 k-points, bands at 56 k-points): 21 s on 16 vCPUs (AMD EPYC).", "r²SCAN single point with band energies (16 atoms, 36 k-points, bands at 10 k-points): 17 s on 4 vCPUs (AMD EPYC).", "Together these used 26 vCPU-minutes."]}}